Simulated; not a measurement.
{"formula": "Ni2IrZn6", "space_group": "P-3m1", "property": "optical response and colour of a metal", "method": {"name": "r²SCAN", "program": "dft", "known_error": "In our tests on 21 metals, its reflectance near 633 nm missed the measured one by 4 percentage points in the median, but by 19 to 28 in copper, TiN and AuAl₂, and in an earlier test by 38 in VN."}, "notes": ["The spectrum is that of independent particles, without local fields or spin–orbit coupling. The free electrons' damping isn't calculated, but taken as 0.1 eV. The transitions between bands are smeared by 0.1 eV, and their lifetimes, which would smooth peaks and dips, are left out.", "A reflectance is a flat surface's at normal incidence, and the colour is that of its mirror reflection in daylight. They and ε are means over polarisations. The film is free-standing and has that mean ε, and the sunlight is AM1.5G. The sphere is far smaller than the wavelength, and a value for a range is a mean over photon energy.", "The lowest plasmon is taken as the first energy at which ε₁ rises through zero with an ε₂ under 2, or under 5 if that zero is sharp. The strongest peak of energy loss can lie far higher. Over 8 eV ε₁ often grazes zero, so the plasmon can be many eV wide, and another zero could have counted. Its energy hasn't been tested against measurement."], "values": {"unscreened_plasma_energy_of_free_electrons_eV": 5.24, "least_unscreened_plasma_energy_over_polarisations_eV": 4.37, "polarisation_of_plasmon_and_onset": "across c", "lowest_plasmon_eV": 14.05, "interband_onset_eV": null, "reflectance_percent": {"450 nm": 49, "550 nm": 58, "633 nm": 60, "650 nm": 60}, "permittivity_at_633_nm": {"ε1": -5.9, "ε2": 19}, "interband_ε2": {"0.5 eV": 79, "0.75 eV": 58, "1 eV": 35, "1.25 eV": 28, "1.5 eV": 22, "2 eV": 19, "3 eV": 11, "5 eV": 8.9}, "plasmonic_quality_−ε1/ε2_at_633_nm": 0.3, "colour_CIELAB": {"L*": 81, "a*": -1, "b*": 8, "C*": 8}, "sunlight_absorbed_by_an_opaque_piece_percent": 36, "daylight_through_a_10_nm_film_percent": 26, "width_of_hyperbolic_range_eV": 0.0, "absorption_of_a_small_sphere_in_water_um2_per_um3": {"400 to 700 nm": 19, "700 to 1350 nm": 5.1}, "mean_interband_ε2_from_800_to_2500_nm": 42}, "structure": {"cell": {"a": 4.151, "c": 7.739}, "sites": [["Ni", "2d", "1/3", "2/3", 0.2258], ["Ir", "1a", 0, 0, 0], ["Zn", "2c", 0, 0, 0.3241], ["Zn", "2d", "1/3", "2/3", 0.5549], ["Zn", "2d", "1/3", "2/3", 0.8899]], "relaxed_in": "r²SCAN", "starting_structure": "a calculated one from the Alexandria database"}, "ground_state": {"method": "r²SCAN", "program": "dft", "energy_above_hull_meV_per_atom": 93, "magnetic_order": "none"}, "notes_on_the_results": {"notes": ["The free electrons' plasma energy is 5.24 eV (5.6 across c and 4.4 along c). The plasmon is given for light polarised across c, where the crystal conducts best. That polarisation's ε₁ first rises through zero at 3.09 eV, but with an ε₂ of 11 that is too damped to count as a plasmon. The lowest zero that is sharp, or has little loss, is the plasmon at 14.05 eV.", "Up to 8 eV, the mean ε₂ of the transitions between bands has a local peak of 13 at 4.1 eV. For light polarised across c, the ε₂ of the transitions between bands is already over 1 at 0.3 eV, the lowest energy that is looked at, so no onset is given. A clear window, in which it stays under 1 just above the plasmon, is looked for only where the plasmon lies under 5 eV.", "At 633 nm, depending on the polarisation, it reflects 57% across c and 65% along c, a contrast of 8 points.", "The absorption of a small sphere of it in water has no strong, clear peak between 0.5 and 5 eV, but rises to 57 μm² per μm³ by 5 eV. The sphere's plasmon needs ε₁ near −3.5 and a small ε₂.", "From 3.75 eV to 4.08 eV, ε₁ is negative for one polarisation and positive for another, and that is the widest of several such stretches. But to count as hyperbolic it has to be larger in size than ε₂ in both, and no such range is 0.05 eV wide. Within that stretch it comes nearest at 3.80 eV, where ε is 1.1 + 13i across c and −1.2 + 14i along c."]}, "run_times": {"this_property": ["r²SCAN single point with independent-particle optics (9 atoms, 576 k-points, 116 bands, k·p interpolation between the k-points): 1.9 min on 4 vCPUs (Intel Xeon)."]}}